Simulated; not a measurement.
{"series": "Core levels of the products of the adsorption of SiH3(NEt2) on the close-packed faces of bare metals", "what_changes": "the metal", "about": "These values are gathered from the members' own records, and the series may have further members that aren't given here. A pair of members is compared in the methods that have both. The methods disagree on it if two put it in opposite orders, each by more than any stated margin, and it's otherwise too close to tell if one is within that margin. Signs are counted likewise. A percentage is null where the mean size is within the margin. Agreement between methods doesn't show that they're right.", "quantities": [{"quantity": "Si 2p3/2 binding energy from the Fermi level, in eV", "methods_and_checks": ["Plane-wave PAW DFT in VASP 6.6.1, as the difference of total energies with and without a core hole, corrected on a surface for the hole's periodic images. Each functional takes the same structure, which r²SCAN+rVV10 in our DFT code relaxed, mostly from a learned potential's proposal. Each element's binding energies are tied to one measured line, so the functionals' agreement on their size shows little, and it's their changes between members that test them. The runs have a frozen core, and on our test molecules r²SCAN's 2p shifts of Al, Si, P and S were on average 6 to 7% larger than all-electron PySCF's, by up to 0.6 eV, and some metals' were off by as large a share or more. A small shift whose initial- and final-state parts nearly cancel can be off by a larger one. A member with unlike atoms of an element gives the sort that its note names. Unless the quantity names an element, that atom can be of another element from one member to the next, as the one that binds comes first. Outside metals each face has its own zero, its vacuum level, so a change of binding energy between faces includes that of their potentials, and spectra wouldn't show it as it stands. Members can differ in their site and coverage, and their own records have the known errors."], "members": [{"member": "bare Mo(110)", "note": "2p3/2 of Si in C4H11NSi, bonded to 2 H and N, and to 3 Mo of the surface; its sort is unchecked against measurements", "r²SCAN": 100.09, "RPBE": 100.11, "PBEsol": 100.14}, {"member": "bare Ru(0001)", "note": "2p3/2 of Si in C4H10NSi, bonded to H and N, and to 3 Ru of the surface; its sort is unchecked against measurements", "r²SCAN": 99.3, "RPBE": 99.36, "PBEsol": 99.42}, {"member": "bare Rh(111)", "note": "2p3/2 of Si in C4H10NSi, bonded to N, and to 3 Rh of the surface; its sort is unchecked against measurements", "r²SCAN": 99.34, "RPBE": 99.4, "PBEsol": 99.48}, {"member": "bare Ir(111)", "note": "2p3/2 of Si in C4H10NSi, bonded to N, and to 3 Ir of the surface; its sort is unchecked against measurements", "r²SCAN": 99.74, "RPBE": 99.77, "PBEsol": 99.84}], "agreement": {"margin": 0.1, "all methods": {"on_each_member's_sign": {"agree": 4, "disagree": 0}, "on_each_pair's_order": {"agree": 5, "disagree": 0, "too_close_to_tell": 1}}, "RPBE against r²SCAN": {"on_each_member's_sign": {"agree": 4, "disagree": 0}, "on_each_pair's_order": {"agree": 5, "disagree": 0, "too_close_to_tell": 1}, "mean_difference": 0.0425, "mean_absolute_difference_as_percent_of_the_mean_size": 0.0, "mean_absolute_difference_in_changes_between_members_as_percent_of_their_mean_size": 5.4}, "PBEsol against r²SCAN": {"on_each_member's_sign": {"agree": 4, "disagree": 0}, "on_each_pair's_order": {"agree": 5, "disagree": 0, "too_close_to_tell": 1}, "mean_difference": 0.103, "mean_absolute_difference_as_percent_of_the_mean_size": 0.1, "mean_absolute_difference_in_changes_between_members_as_percent_of_their_mean_size": 10.5}}}, {"quantity": "shift from free SiH3(NEt2)'s Si bonded to 3 H and N, in eV", "methods_and_checks": ["Plane-wave PAW DFT in VASP 6.6.1, as the difference of total energies with and without a core hole, corrected on a surface for the hole's periodic images. Each functional takes the same structure, which r²SCAN+rVV10 in our DFT code relaxed, mostly from a learned potential's proposal. Each element's binding energies are tied to one measured line, so the functionals' agreement on their size shows little, and it's their changes between members that test them. The runs have a frozen core, and on our test molecules r²SCAN's 2p shifts of Al, Si, P and S were on average 6 to 7% larger than all-electron PySCF's, by up to 0.6 eV, and some metals' were off by as large a share or more. A small shift whose initial- and final-state parts nearly cancel can be off by a larger one. A member with unlike atoms of an element gives the sort that its note names. Unless the quantity names an element, that atom can be of another element from one member to the next, as the one that binds comes first. Outside metals each face has its own zero, its vacuum level, so a change of binding energy between faces includes that of their potentials, and spectra wouldn't show it as it stands. Members can differ in their site and coverage, and their own records have the known errors."], "members": [{"member": "bare Mo(110)", "note": "2p3/2 of Si in C4H11NSi, bonded to 2 H and N, and to 3 Mo of the surface; counted from free SiH3(NEt2)'s Si bonded to 3 H and N; its sort is unchecked against measurements", "r²SCAN": -1.82, "RPBE": -1.93, "PBEsol": -1.64}, {"member": "bare Ru(0001)", "note": "2p3/2 of Si in C4H10NSi, bonded to H and N, and to 3 Ru of the surface; counted from free SiH3(NEt2)'s Si bonded to 3 H and N; its sort is unchecked against measurements", "r²SCAN": -2.2, "RPBE": -2.26, "PBEsol": -1.92}, {"member": "bare Rh(111)", "note": "2p3/2 of Si in C4H10NSi, bonded to N, and to 3 Rh of the surface; counted from free SiH3(NEt2)'s Si bonded to 3 H and N; its sort is unchecked against measurements", "r²SCAN": -2.07, "RPBE": -2.12, "PBEsol": -1.74}, {"member": "bare Ir(111)", "note": "2p3/2 of Si in C4H10NSi, bonded to N, and to 3 Ir of the surface; counted from free SiH3(NEt2)'s Si bonded to 3 H and N; its sort is unchecked against measurements", "r²SCAN": -1.24, "RPBE": -1.36, "PBEsol": -1.03}], "agreement": {"margin": 0.1, "all methods": {"on_each_member's_sign": {"agree": 4, "disagree": 0}, "on_each_pair's_order": {"agree": 5, "disagree": 0, "too_close_to_tell": 1}}, "RPBE against r²SCAN": {"on_each_member's_sign": {"agree": 4, "disagree": 0}, "on_each_pair's_order": {"agree": 6, "disagree": 0}, "mean_difference": -0.085, "mean_absolute_difference_as_percent_of_the_mean_size": 4.6, "mean_absolute_difference_in_changes_between_members_as_percent_of_their_mean_size": 8.3}, "PBEsol against r²SCAN": {"on_each_member's_sign": {"agree": 4, "disagree": 0}, "on_each_pair's_order": {"agree": 5, "disagree": 0, "too_close_to_tell": 1}, "mean_difference": 0.25, "mean_absolute_difference_as_percent_of_the_mean_size": 13.6, "mean_absolute_difference_in_changes_between_members_as_percent_of_their_mean_size": 16.6}}}, {"quantity": "N 1s binding energy from the Fermi level, in eV", "methods_and_checks": ["Plane-wave PAW DFT in VASP 6.6.1, as the difference of total energies with and without a core hole, corrected on a surface for the hole's periodic images. Each functional takes the same structure, which r²SCAN+rVV10 in our DFT code relaxed, mostly from a learned potential's proposal. Each element's binding energies are tied to one measured line, so the functionals' agreement on their size shows little, and it's their changes between members that test them. The runs have a frozen core, and on our test molecules r²SCAN's 2p shifts of Al, Si, P and S were on average 6 to 7% larger than all-electron PySCF's, by up to 0.6 eV, and some metals' were off by as large a share or more. A small shift whose initial- and final-state parts nearly cancel can be off by a larger one. A member with unlike atoms of an element gives the sort that its note names. Unless the quantity names an element, that atom can be of another element from one member to the next, as the one that binds comes first. Outside metals each face has its own zero, its vacuum level, so a change of binding energy between faces includes that of their potentials, and spectra wouldn't show it as it stands. Members can differ in their site and coverage, and their own records have the known errors."], "members": [{"member": "bare Mo(110)", "note": "1s of N in C4H11NSi, bonded to 2 C and Si, and to Mo of the surface; its sort is unchecked against measurements", "r²SCAN": 399.01, "RPBE": 399.03, "PBEsol": 399.18}, {"member": "bare Ru(0001)", "note": "1s of N in C4H10NSi, bonded to 2 C and Si, and to Ru of the surface; its sort is unchecked against measurements", "r²SCAN": 398.5, "RPBE": 398.56, "PBEsol": 398.7}, {"member": "bare Rh(111)", "note": "1s of N in C4H10NSi, bonded to 2 C and Si; its sort is unchecked against measurements", "r²SCAN": 398.06, "RPBE": 398.11, "PBEsol": 398.19}, {"member": "bare Ir(111)", "note": "1s of N in C4H10NSi, bonded to 2 C and Si; its sort is unchecked against measurements", "r²SCAN": 398.16, "RPBE": 398.22, "PBEsol": 398.32}], "agreement": {"margin": 0.1, "all methods": {"on_each_member's_sign": {"agree": 4, "disagree": 0}, "on_each_pair's_order": {"agree": 5, "disagree": 0, "too_close_to_tell": 1}}, "RPBE against r²SCAN": {"on_each_member's_sign": {"agree": 4, "disagree": 0}, "on_each_pair's_order": {"agree": 5, "disagree": 0, "too_close_to_tell": 1}, "mean_difference": 0.0475, "mean_absolute_difference_as_percent_of_the_mean_size": 0.0, "mean_absolute_difference_in_changes_between_members_as_percent_of_their_mean_size": 4.1}, "PBEsol against r²SCAN": {"on_each_member's_sign": {"agree": 4, "disagree": 0}, "on_each_pair's_order": {"agree": 5, "disagree": 0, "too_close_to_tell": 1}, "mean_difference": 0.165, "mean_absolute_difference_as_percent_of_the_mean_size": 0.0, "mean_absolute_difference_in_changes_between_members_as_percent_of_their_mean_size": 6.9}}}, {"quantity": "shift from free SiH3(NEt2)'s N bonded to 2 C and Si, in eV", "methods_and_checks": ["Plane-wave PAW DFT in VASP 6.6.1, as the difference of total energies with and without a core hole, corrected on a surface for the hole's periodic images. Each functional takes the same structure, which r²SCAN+rVV10 in our DFT code relaxed, mostly from a learned potential's proposal. Each element's binding energies are tied to one measured line, so the functionals' agreement on their size shows little, and it's their changes between members that test them. The runs have a frozen core, and on our test molecules r²SCAN's 2p shifts of Al, Si, P and S were on average 6 to 7% larger than all-electron PySCF's, by up to 0.6 eV, and some metals' were off by as large a share or more. A small shift whose initial- and final-state parts nearly cancel can be off by a larger one. A member with unlike atoms of an element gives the sort that its note names. Unless the quantity names an element, that atom can be of another element from one member to the next, as the one that binds comes first. Outside metals each face has its own zero, its vacuum level, so a change of binding energy between faces includes that of their potentials, and spectra wouldn't show it as it stands. Members can differ in their site and coverage, and their own records have the known errors."], "members": [{"member": "bare Mo(110)", "note": "1s of N in C4H11NSi, bonded to 2 C and Si, and to Mo of the surface; counted from free SiH3(NEt2)'s N bonded to 2 C and Si; its sort is unchecked against measurements", "r²SCAN": -0.32, "RPBE": -0.45, "PBEsol": -0.21}, {"member": "bare Ru(0001)", "note": "1s of N in C4H10NSi, bonded to 2 C and Si, and to Ru of the surface; counted from free SiH3(NEt2)'s N bonded to 2 C and Si; its sort is unchecked against measurements", "r²SCAN": -0.41, "RPBE": -0.49, "PBEsol": -0.25}, {"member": "bare Rh(111)", "note": "1s of N in C4H10NSi, bonded to 2 C and Si; counted from free SiH3(NEt2)'s N bonded to 2 C and Si; its sort is unchecked against measurements", "r²SCAN": -0.77, "RPBE": -0.84, "PBEsol": -0.65}, {"member": "bare Ir(111)", "note": "1s of N in C4H10NSi, bonded to 2 C and Si; counted from free SiH3(NEt2)'s N bonded to 2 C and Si; its sort is unchecked against measurements", "r²SCAN": -0.24, "RPBE": -0.35, "PBEsol": -0.17}], "agreement": {"margin": 0.1, "all methods": {"on_each_member's_sign": {"agree": 4, "disagree": 0}, "on_each_pair's_order": {"agree": 3, "disagree": 0, "too_close_to_tell": 3}}, "RPBE against r²SCAN": {"on_each_member's_sign": {"agree": 4, "disagree": 0}, "on_each_pair's_order": {"agree": 4, "disagree": 0, "too_close_to_tell": 2}, "mean_difference": -0.0975, "mean_absolute_difference_as_percent_of_the_mean_size": 22.4, "mean_absolute_difference_in_changes_between_members_as_percent_of_their_mean_size": 12.5}, "PBEsol against r²SCAN": {"on_each_member's_sign": {"agree": 4, "disagree": 0}, "on_each_pair's_order": {"agree": 3, "disagree": 0, "too_close_to_tell": 3}, "mean_difference": 0.115, "mean_absolute_difference_as_percent_of_the_mean_size": 26.4, "mean_absolute_difference_in_changes_between_members_as_percent_of_their_mean_size": 16.7}}}, {"quantity": "C 1s binding energy from the Fermi level, in eV", "methods_and_checks": ["Plane-wave PAW DFT in VASP 6.6.1, as the difference of total energies with and without a core hole, corrected on a surface for the hole's periodic images. Each functional takes the same structure, which r²SCAN+rVV10 in our DFT code relaxed, mostly from a learned potential's proposal. Each element's binding energies are tied to one measured line, so the functionals' agreement on their size shows little, and it's their changes between members that test them. The runs have a frozen core, and on our test molecules r²SCAN's 2p shifts of Al, Si, P and S were on average 6 to 7% larger than all-electron PySCF's, by up to 0.6 eV, and some metals' were off by as large a share or more. A small shift whose initial- and final-state parts nearly cancel can be off by a larger one. A member with unlike atoms of an element gives the sort that its note names. Unless the quantity names an element, that atom can be of another element from one member to the next, as the one that binds comes first. Outside metals each face has its own zero, its vacuum level, so a change of binding energy between faces includes that of their potentials, and spectra wouldn't show it as it stands. Members can differ in their site and coverage, and their own records have the known errors."], "members": [{"member": "bare Mo(110)", "note": "1s of C in C4H11NSi, bonded to 2 H and C, and to 3 Mo of the surface; its sort is unchecked against measurements", "r²SCAN": 284.49, "RPBE": 284.54, "PBEsol": 284.64}, {"member": "bare Ru(0001)", "note": "1s of C in C4H10NSi, bonded to 2 H and C, and to 2 Ru of the surface; its sort is unchecked against measurements", "r²SCAN": 283.98, "RPBE": 284.05, "PBEsol": 284.15}, {"member": "bare Rh(111)", "note": "1s of C in C4H10NSi, bonded to 2 H, N and C; its own record has a doubt; its sort is unchecked against measurements. With a hole in every cell the work function is under 2 eV, so the species probably draws too many electrons.", "r²SCAN": 285.64, "RPBE": 285.67, "PBEsol": 285.6}, {"member": "bare Ir(111)", "note": "1s of C in C4H10NSi, bonded to 2 H, N and C; its own record has a doubt; its sort is unchecked against measurements. With a hole in every cell the work function is under 2 eV, so the species probably draws too many electrons.", "r²SCAN": 285.63, "RPBE": 285.68, "PBEsol": 285.63}]}, {"quantity": "shift from free SiH3(NEt2)'s C bonded to 3 H and C, in eV", "methods_and_checks": ["Plane-wave PAW DFT in VASP 6.6.1, as the difference of total energies with and without a core hole, corrected on a surface for the hole's periodic images. Each functional takes the same structure, which r²SCAN+rVV10 in our DFT code relaxed, mostly from a learned potential's proposal. Each element's binding energies are tied to one measured line, so the functionals' agreement on their size shows little, and it's their changes between members that test them. The runs have a frozen core, and on our test molecules r²SCAN's 2p shifts of Al, Si, P and S were on average 6 to 7% larger than all-electron PySCF's, by up to 0.6 eV, and some metals' were off by as large a share or more. A small shift whose initial- and final-state parts nearly cancel can be off by a larger one. A member with unlike atoms of an element gives the sort that its note names. Unless the quantity names an element, that atom can be of another element from one member to the next, as the one that binds comes first. Outside metals each face has its own zero, its vacuum level, so a change of binding energy between faces includes that of their potentials, and spectra wouldn't show it as it stands. Members can differ in their site and coverage, and their own records have the known errors."], "members": [{"member": "bare Mo(110)", "note": "1s of C in C4H11NSi, bonded to 2 H and C, and to 3 Mo of the surface; counted from free SiH3(NEt2)'s C bonded to 3 H and C; its sort is unchecked against measurements", "r²SCAN": -1.36, "RPBE": -1.46, "PBEsol": -1.13}, {"member": "bare Ru(0001)", "note": "1s of C in C4H10NSi, bonded to 2 H and C, and to 2 Ru of the surface; counted from free SiH3(NEt2)'s C bonded to 3 H and C; its sort is unchecked against measurements", "r²SCAN": -1.46, "RPBE": -1.53, "PBEsol": -1.19}, {"member": "bare Rh(111)", "note": "1s of C in C4H10NSi, bonded to 3 H and C; counted from free SiH3(NEt2)'s C bonded to 3 H and C; its own record has a doubt; its sort is unchecked against measurements. With a hole in every cell the work function is under 2 eV, so the species probably draws too many electrons.", "r²SCAN": -0.73, "RPBE": -0.8, "PBEsol": -0.68}, {"member": "bare Ir(111)", "note": "1s of C in C4H10NSi, bonded to 3 H and C; counted from free SiH3(NEt2)'s C bonded to 3 H and C; its own record has a doubt; its sort is unchecked against measurements. With a hole in every cell the work function is under 2 eV, so the species probably draws too many electrons.", "r²SCAN": -0.33, "RPBE": -0.39, "PBEsol": -0.28}], "agreement": {"margin": 0.1, "all methods": {"on_each_member's_sign": {"agree": 4, "disagree": 0}, "on_each_pair's_order": {"agree": 5, "disagree": 0, "too_close_to_tell": 1}}, "RPBE against r²SCAN": {"on_each_member's_sign": {"agree": 4, "disagree": 0}, "on_each_pair's_order": {"agree": 5, "disagree": 0, "too_close_to_tell": 1}, "mean_difference": -0.075, "mean_absolute_difference_as_percent_of_the_mean_size": 7.7, "mean_absolute_difference_in_changes_between_members_as_percent_of_their_mean_size": 3.0}, "PBEsol against r²SCAN": {"on_each_member's_sign": {"agree": 4, "disagree": 0}, "on_each_pair's_order": {"agree": 5, "disagree": 0, "too_close_to_tell": 1}, "mean_difference": 0.15, "mean_absolute_difference_as_percent_of_the_mean_size": 15.5, "mean_absolute_difference_in_changes_between_members_as_percent_of_their_mean_size": 20.9}}}, {"quantity": "shift from free SiH3(NEt2)'s C bonded to 2 H, N and C, in eV", "methods_and_checks": ["Plane-wave PAW DFT in VASP 6.6.1, as the difference of total energies with and without a core hole, corrected on a surface for the hole's periodic images. Each functional takes the same structure, which r²SCAN+rVV10 in our DFT code relaxed, mostly from a learned potential's proposal. Each element's binding energies are tied to one measured line, so the functionals' agreement on their size shows little, and it's their changes between members that test them. The runs have a frozen core, and on our test molecules r²SCAN's 2p shifts of Al, Si, P and S were on average 6 to 7% larger than all-electron PySCF's, by up to 0.6 eV, and some metals' were off by as large a share or more. A small shift whose initial- and final-state parts nearly cancel can be off by a larger one. A member with unlike atoms of an element gives the sort that its note names. Unless the quantity names an element, that atom can be of another element from one member to the next, as the one that binds comes first. Outside metals each face has its own zero, its vacuum level, so a change of binding energy between faces includes that of their potentials, and spectra wouldn't show it as it stands. Members can differ in their site and coverage, and their own records have the known errors."], "members": [{"member": "bare Mo(110)", "note": "1s of C in C4H11NSi, bonded to 2 H, N and C, and to Mo of the surface; counted from free SiH3(NEt2)'s C bonded to 2 H, N and C; its sort is unchecked against measurements", "r²SCAN": -0.7, "RPBE": -0.87, "PBEsol": -0.64}, {"member": "bare Ru(0001)", "note": "1s of C in C4H10NSi, bonded to 2 H, N and C; counted from free SiH3(NEt2)'s C bonded to 2 H, N and C; its sort is unchecked against measurements", "r²SCAN": -0.98, "RPBE": -1.11, "PBEsol": -0.93}, {"member": "bare Rh(111)", "note": "1s of C in C4H10NSi, bonded to 2 H, N and C; counted from free SiH3(NEt2)'s C bonded to 2 H, N and C; its own record has a doubt; its sort is unchecked against measurements. With a hole in every cell the work function is under 2 eV, so the species probably draws too many electrons.", "r²SCAN": -0.62, "RPBE": -0.68, "PBEsol": -0.54}, {"member": "bare Ir(111)", "note": "1s of C in C4H10NSi, bonded to 2 H, N and C; counted from free SiH3(NEt2)'s C bonded to 2 H, N and C; its own record has a doubt; its sort is unchecked against measurements. With a hole in every cell the work function is under 2 eV, so the species probably draws too many electrons.", "r²SCAN": -0.21, "RPBE": -0.28, "PBEsol": -0.14}], "agreement": {"margin": 0.1, "all methods": {"on_each_member's_sign": {"agree": 4, "disagree": 0}, "on_each_pair's_order": {"agree": 5, "disagree": 0, "too_close_to_tell": 1}}, "RPBE against r²SCAN": {"on_each_member's_sign": {"agree": 4, "disagree": 0}, "on_each_pair's_order": {"agree": 5, "disagree": 0, "too_close_to_tell": 1}, "mean_difference": -0.108, "mean_absolute_difference_as_percent_of_the_mean_size": 17.1, "mean_absolute_difference_in_changes_between_members_as_percent_of_their_mean_size": 16.3}, "PBEsol against r²SCAN": {"on_each_member's_sign": {"agree": 4, "disagree": 0}, "on_each_pair's_order": {"agree": 5, "disagree": 0, "too_close_to_tell": 1}, "mean_difference": 0.065, "mean_absolute_difference_as_percent_of_the_mean_size": 10.4, "mean_absolute_difference_in_changes_between_members_as_percent_of_their_mean_size": 4.2}}}, {"quantity": "shift from the substrate's own line, of a surface atom that the species has changed, in eV", "methods_and_checks": ["Plane-wave PAW DFT in VASP 6.6.1, as the difference of total energies with and without a core hole, corrected on a surface for the hole's periodic images. Each functional takes the same structure, which r²SCAN+rVV10 in our DFT code relaxed, mostly from a learned potential's proposal. Each element's binding energies are tied to one measured line, so the functionals' agreement on their size shows little, and it's their changes between members that test them. The runs have a frozen core, and on our test molecules r²SCAN's 2p shifts of Al, Si, P and S were on average 6 to 7% larger than all-electron PySCF's, by up to 0.6 eV, and some metals' were off by as large a share or more. A small shift whose initial- and final-state parts nearly cancel can be off by a larger one. A member with unlike atoms of an element gives the sort that its note names. Unless the quantity names an element, that atom can be of another element from one member to the next, as the one that binds comes first. Outside metals each face has its own zero, its vacuum level, so a change of binding energy between faces includes that of their potentials, and spectra wouldn't show it as it stands. Members can differ in their site and coverage, and their own records have the known errors."], "members": [{"member": "bare Mo(110)", "note": "3d5/2 of surface Mo bonded to 10 Mo, and to N and Si of the species; its sort is unchecked against measurements", "r²SCAN": -0.01, "RPBE": -0.03, "PBEsol": -0.03}, {"member": "bare Ru(0001)", "note": "3d5/2 of surface Ru bonded to H and 9 Ru, and to C of the species; its sort is unchecked against measurements", "r²SCAN": -0.19, "RPBE": -0.18, "PBEsol": -0.17}, {"member": "bare Rh(111)", "note": "3d5/2 of surface Rh bonded to H and 9 Rh, and to Si of the species; its sort is unchecked against measurements", "r²SCAN": -0.18, "RPBE": -0.21, "PBEsol": -0.24}, {"member": "bare Ir(111)", "note": "4f7/2 of surface Ir bonded to H and 9 Ir, and to Si of the species; its sort is unchecked against measurements", "r²SCAN": -0.32, "RPBE": -0.32, "PBEsol": -0.33}], "agreement": {"margin": 0.1, "all methods": {"on_each_member's_sign": {"agree": 3, "disagree": 0, "too_close_to_tell": 1}, "on_each_pair's_order": {"agree": 4, "disagree": 0, "too_close_to_tell": 2}}, "RPBE against r²SCAN": {"on_each_member's_sign": {"agree": 3, "disagree": 0, "too_close_to_tell": 1}, "on_each_pair's_order": {"agree": 5, "disagree": 0, "too_close_to_tell": 1}, "mean_difference": -0.01, "mean_absolute_difference_as_percent_of_the_mean_size": 8.6, "mean_absolute_difference_in_changes_between_members_as_percent_of_their_mean_size": 14.9}, "PBEsol against r²SCAN": {"on_each_member's_sign": {"agree": 3, "disagree": 0, "too_close_to_tell": 1}, "on_each_pair's_order": {"agree": 4, "disagree": 0, "too_close_to_tell": 2}, "mean_difference": -0.0175, "mean_absolute_difference_as_percent_of_the_mean_size": 15.7, "mean_absolute_difference_in_changes_between_members_as_percent_of_their_mean_size": 26.6}}}]}